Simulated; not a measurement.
{"material": "amorphous Ta₆₆Bi₁₄La₁₂Zr₈ oxide", "nominal_atomic_percent": {"Bi": 4.38, "La": 3.75, "O": 68.75, "Ta": 20.62, "Zr": 2.5}, "how_its_cells_were_made": "The learned potential PET-MAD-S 1.6 cooled 6 melts of about 101 atoms (starting temperature 4300 to 4500 K) at 94 to 99 K/ps, with its pressure corrected to DFT's, to 45% of their starting temperature, and then to 300 K in a few ps. VASP, in r²SCAN+rVV10 without spin, then relaxed each glass's atoms and volume at 0 K. Springs kept the hot anions from pairing. So fast a quench leaves more disorder than a real glass has, and the composition may really crystallise or unmix.", "cell": "Number 1 of 6. One cell's values scatter about the glass's.", "atoms_in_the_cell": {"Bi": 4, "La": 4, "O": 68, "Ta": 20, "Zr": 3}, "structure": {"method": "A learned potential's quench, last relaxed in r²SCAN+rVV10 by our DFT code.", "cubic_cell_side_angstrom": 11.286, "positions_angstrom": {"Bi": [[2.64, 1.18, 0.87], [8.1, 8.76, 2.38], [9.59, 2.9, 8.32], [3.5, 5.78, 9.3]], "La": [[0.81, 0.44, 9.18], [6.48, 1.15, 2.2], [10.25, 5.35, 3.49], [5.69, 0.13, 6.22]], "O": [[2.72, 4.5, 2.91], [4.25, 5.95, 0.14], [6.79, 4.69, 0.02], [4.51, 9.29, 10.92], [9.67, 6.99, 1.65], [3.21, 3.17, 5.22], [1.09, 10.95, 0.01], [8.52, 2.25, 1.32], [4.08, 9.23, 3.62], [8.98, 9.69, 0.78], [7.99, 5.09, 2.45], [2.4, 7.5, 7.72], [8.07, 1.8, 9.33], [7.74, 0.45, 4.73], [1.53, 10.13, 3.72], [10.53, 7.82, 7.45], [5.11, 0.87, 8.4], [1.24, 9.14, 6.17], [9.96, 11.14, 10.46], [2.23, 1.35, 3.42], [8.4, 6.25, 9.81], [3.63, 4.5, 7.26], [1.62, 6.37, 11.15], [0.53, 8.88, 1.31], [10.0, 0.64, 8.05], [10.82, 0.18, 5.38], [4.88, 9.63, 7.86], [1.41, 2.38, 7.84], [3.34, 10.74, 5.77], [4.65, 5.63, 4.62], [10.76, 7.62, 10.29], [4.93, 0.69, 4.03], [7.21, 7.35, 0.95], [10.84, 2.41, 10.49], [7.99, 6.66, 4.54], [10.84, 7.82, 4.59], [4.76, 3.94, 9.66], [9.21, 9.39, 5.6], [0.73, 3.74, 5.14], [5.69, 7.35, 3.19], [3.53, 0.7, 10.35], [4.22, 8.14, 5.88], [6.33, 3.84, 4.41], [2.66, 10.23, 8.66], [8.1, 7.09, 7.41], [2.14, 6.67, 4.82], [3.65, 10.81, 1.82], [0.83, 6.08, 2.19], [6.34, 10.02, 1.94], [5.77, 2.58, 6.78], [9.85, 4.67, 0.61], [7.45, 4.06, 8.55], [0.17, 3.35, 2.52], [6.63, 10.88, 10.02], [6.08, 5.33, 6.69], [1.02, 5.22, 7.44], [5.36, 4.78, 2.08], [10.27, 5.88, 5.8], [10.87, 1.01, 1.67], [3.32, 7.26, 2.23], [2.96, 3.9, 0.39], [7.76, 11.08, 7.41], [5.44, 6.64, 9.03], [6.02, 2.25, 11.07], [8.98, 2.33, 6.33], [4.53, 2.33, 1.68], [8.62, 9.21, 9.13], [10.25, 10.09, 2.96]], "Ta": [[6.38, 5.54, 3.42], [10.23, 2.73, 0.94], [3.84, 7.32, 4.26], [9.15, 7.48, 5.75], [2.7, 5.65, 1.28], [3.03, 9.19, 7.08], [9.04, 0.48, 6.06], [5.01, 3.95, 5.81], [4.97, 3.78, 0.41], [9.47, 7.65, 8.99], [6.89, 5.83, 8.27], [0.09, 7.21, 0.82], [1.91, 3.75, 6.76], [3.31, 11.0, 3.84], [4.58, 10.6, 9.52], [8.15, 5.76, 0.56], [10.71, 10.57, 0.97], [1.75, 3.15, 3.66], [11.2, 9.8, 4.55], [8.36, 11.14, 9.33]], "Zr": [[4.72, 8.92, 1.59], [0.87, 7.0, 6.34], [6.08, 2.49, 9.08]]}}, "density": {"method": "The volume that VASP's r²SCAN+rVV10 gave after the learned potential's quench.", "known_error": "It was 4% from the measured density (root mean square) in 45 oxide glasses and dense films.", "g_per_cm3": 7.36}, "thermal_conductivity": {"method": "Calculated by the harmonic theory of Allen and Feldman, in r²SCAN+rVV10 without spin, by our plane-wave PAW DFT code. That relaxed the cell's atoms again at its volume, to 0.003 eV/Å, and found its force constants by perturbation theory, at 500 eV and Γ. They were interpolated to 4×4×4 wavevectors, with the long-ranged forces of the Born charges. A mode's diffusivity sums its couplings to the others by the heat flux, and we gave that sum's delta function a Gaussian's standard deviation of 1 meV, which is four spacings of the lower half of the modes. The modes have Bose–Einstein statistics, and the structure is frozen at every temperature. Anharmonicity, the long free paths of sound waves, any electrons' heat and a film's interfaces are left out.", "known_error": "It usually reads low, and it failed its check on films. For about 55 bulk oxide glasses at room temperature, it gave a median 0.8 of the measured value, and 0.65 to 1.1 for eight in ten. About a quarter of those were measured as diffusivities, which we multiplied by our own heat capacities. For 19 oxide and nitride films the median was 0.8 too, but that range was 0.5 to 1.6, and it predicted the changes between one laboratory's films no better than assuming none. In–Zn and In–Ga–Zn oxides read 0.45 to 0.75, and no oxide of Hf or Zr could be checked. Other temperatures are nearly unchecked, and the cold values can be much lower still, as Si₃N₄'s was at 100 K.", "at_300_k_w_per_m_k": 0.649, "along_x_y_and_z_at_300_k_w_per_m_k": [0.636, 0.616, 0.696], "by_temperature_w_per_m_k": {"100 K": 0.344, "150 K": 0.458, "200 K": 0.543, "250 K": 0.604, "300 K": 0.649, "400 K": 0.706, "500 K": 0.739, "600 K": 0.759}}, "dielectric_response": {"method": "Perturbation theory in r²SCAN+rVV10 by our DFT code, on a shifted 2×2×2 mesh, with the ions' part from the harmonic modes at Γ. One soft mode can dominate that part in a cell.", "known_error": "These weren't themselves checked against measurements. In 356 oxide cells both constants were a median 2% above those of a method in VASP, whose static constant erred by about 25% against measured oxides. That one was 1.6 to 1.8 times too high for five of nine films with much La or Zr, and only 0.4 to 0.6 of the four highest measured constants, those of Nb₂O₅, SrTa₂O₆, LaLuO₃ and a bismuth borate.", "electronic_dielectric_constant": 4.32, "static_dielectric_constant": 23.5, "mean_born_charges_e": {"Bi": 4.27, "La": 4.37, "O": -2.48, "Ta": 5.9, "Zr": 5.23}}, "run_times": ["r²SCAN+rVV10 relaxation, perturbation theory with a field and Allen–Feldman sums in our DFT code (99 atoms): 605 s on 16 vCPUs (AMD EPYC)."]}